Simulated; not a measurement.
{"formula": "Zn2GeO4", "space_group": "R-3", "property": "the gap in a hybrid that is tuned to an exact condition in this crystal", "method": {"name": "an optimally tuned hybrid, starting from the crystal as relaxed in r²SCAN", "program": "Our DFT code; Quantum ESPRESSO 7.5 and the patched development version 8.0dev_s227 for the tuning; Wannier90 4.0.3", "run_in": "an optimally tuned hybrid with spin–orbit coupling", "in_general": "It is a PBE-based variant of Wing et al.'s hybrid (arXiv:2012.03278). Exact exchange has a share 1/ε∞ at long range. At short range it is tuned until removing an electron from a valence Wannier function costs its level's depth. Elements beyond Ni bring spin–orbit coupling. On 16 simple solids' measured cells, ours missed measured gaps by 0.13 eV on average, 0.4 at worst, allowing for omitted zero-point motion. Quantum ESPRESSO gives the energies, Wannier90 the function, pydefect the images' term and our DFT code the bands. Our own scripts find the share and the function's level and spread, and take spin–orbit coupling and off-mesh edges from a simpler hybrid.", "caveats": ["With r²SCAN's permittivity in place of a hybrid's, this version's gaps lay 0.1 eV under the published method's on average in 16 solids, and 0.3 eV under at most."]}, "notes": ["The crystal as relaxed in r²SCAN was calculated, with no atom moved, in a hybrid based on PBE whose share of exact exchange changes smoothly with the distance between electrons, from one value to another, and is half-way at 1.3 Å. That distance, set by a range parameter of 0.2 per bohr, is held fixed. Quantum ESPRESSO and Wannier90 tuned the share, and our DFT code gave the bands."], "values": {"band_gap_by_the_optimally_tuned_hybrid_in_eV": 5.29, "excess_of_the_least_direct_gap_over_the_band_gap_by_the_optimally_tuned_hybrid_in_eV": 0, "tuned_share_of_exact_exchange_at_short_range_in_%": 29.2, "spread_of_the_Wannier_function_that_it's_tuned_on_in_Å²": 0.86}, "structure": {"cell": {"a": 14.249, "c": 9.516}, "sites": [["Zn", "18f", 0.0215, 0.2117, 0.0843], ["Zn", "18f", 0.0243, 0.2152, 0.4172], ["Ge", "18f", 0.0196, 0.2143, 0.7498], ["O", "18f", 0.0027, 0.3279, 0.7485], ["O", "18f", 0.0842, 0.2088, 0.9037], ["O", "18f", 0.0877, 0.2106, 0.5976], ["O", "18f", 0.1015, 0.2142, 0.2501]], "relaxed_in": "r²SCAN", "starting_structure": "a measured one from the Crystallography Open Database"}, "notes_on_the_results": {"notes": ["At long range the share is 30.4%, the inverse of the electronic permittivity, which by perturbation theory in r²SCAN is 3.29, the mean of the principal values 3.25, 3.25 and 3.38.", "The share at short range was tuned on a Wannier function of the topmost isolated valence bands (21 per formula unit). Of the functions nearest to O, which make up 86% of the levels near the valence top, it had the highest mean level in a first trial. Its centre is at O, and its spread is 0.86 Å².", "In exact theory, taking an electron out of the highest filled level costs just that level's depth. A solid's bands are too spread out to show whether a hybrid obeys this, so it is asked of the function. In a cell of 42 atoms, with 0.77 eV added for the hole's periodic images, taking the electron out cost 0.06 eV more than the depth at a share of 28%, and 0.13 eV less than the depth at a share of 32%. A straight line through those gives the tuned share, 29.2%. An error of a tenth in the images' term would move that by 1.7 points.", "Band gap in the tuned hybrid, with spin–orbit coupling: 5.29 eV, direct, at Γ. Without the coupling the band gap is 5.30 eV. The change that the coupling makes was found on a coarser k-mesh."]}, "run_times": {"this_calculation": ["Our DFT code, r²SCAN DFPT permittivity and Born charges with their ground state (42 atoms, 3×3×3 k-mesh, further k-points of its own for the field's response): 69 s on 16 vCPUs (AMD EPYC).", "pydefect, image-charge correction: 2 s on 4 vCPUs (AMD EPYC).", "Our DFT code, PBE-based global hybrid single point with band energies (42 atoms, 3×3×3 k-mesh, bands at 3 k-points): 2.4 min on 32 vCPUs (AMD EPYC).", "Our DFT code, range-separated hybrid single point, 2 runs (42 atoms): 81 s (2×2×2 k-mesh) and 5.4 min (3×3×3 k-mesh) on 16 vCPUs.", "Our DFT code, r²SCAN+SOC single point with band energies (42 atoms, 3×3×3 k-mesh, with a search for the band edges over many further k-points): 28 s on 16 vCPUs (AMD EPYC).", "Our DFT code, PBE-based global hybrid single point (42 atoms, 2×2×2 k-mesh): 91 s on 16 vCPUs (AMD EPYC).", "Our DFT code, PBE-based global hybrid+SOC single point (42 atoms, 2×2×2 k-mesh): 17 min on 32 vCPUs (Intel Xeon)."]}}